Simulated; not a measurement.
{"formula": "SrLaCuS3", "space_group": "Pnma", "property": "effective masses", "method": {"name": "r²SCAN without spin–orbit coupling or phonons, as the bare bands' conductivity masses, averaged over each edge's carriers at 300 K", "program": "The DFT code and BoltzTraP2 26.3.1", "known_error": "In our tests against HSE06 with spin–orbit coupling, r²SCAN's mean masses were 8% off for the electrons of 12 semiconductors and 13% off for the holes of nine, which were mostly too light."}, "notes": ["A carrier's mass is the harmonic mean over directions.", "The distance to the next band is the least at one k-point, among the states within 0.1 eV of the edge.", "The remaining notes are on the crystal's structure and ground state.", "r²SCAN puts Cu's and Ag's filled d levels too high, so such a compound's gap is typically 0.6 to 1.1 eV too narrow, and can close."], "caution": "The crystal's structure or ground state is in some doubt; see the notes after the results.", "structure": {"cell": {"a": 11.231, "b": 4.118, "c": 11.628}, "sites": [["Sr", "4c", 0.1804, 0.25, 0.0088], ["La", "4c", 0.0114, 0.25, 0.6826], ["Cu", "4c", 0.2549, 0.25, 0.2893], ["S", "4c", 0.1173, 0.25, 0.4415], ["S", "4c", 0.2768, 0.25, 0.6967], ["S", "4c", 0.4476, 0.25, 0.3592]], "relaxed_in": "r²SCAN", "starting_structure": "a calculated one from the Materials Project"}, "values": {"electron_mass_mₑ": 0.98, "electron_masses_by_direction_mₑ": {"along b": 0.55, "along a": 1.3, "along c": 2.2}, "electron_density_of_states_mass_mₑ": 1.4, "effective_density_of_conduction_states_at_300_K_per_cm3": 4e+19, "conduction_bottom_at": "Γ", "distance_to_the_next_conduction_band_eV": 0.17, "hole_mass_mₑ": 1.1, "hole_masses_by_direction_mₑ": {"along c": 0.68, "along a": 1.5, "along b": 1.6}, "hole_density_of_states_mass_mₑ": 1.0, "effective_density_of_valence_states_at_300_K_per_cm3": 2.6e+19, "valence_top_at": "Γ", "distance_to_the_next_valence_band_eV": 0.13}, "ground_state": {"method": "r²SCAN", "program": "dft", "energy_above_hull_meV_per_atom": 0, "magnetic_order": "none"}, "notes_on_the_results": {"notes": ["The remaining notes are on the crystal's structure and ground state.", "Learned potentials relaxed some other structures of this formula and put them higher, and DFT didn't calculate them, so one may still be lower."]}, "run_times": {"this_property": ["r²SCAN single point with band energies, 6 runs (24 atoms, 20 k-points): from 15 s (bands at 28 k-points) to 52 s (bands at 320 k-points) on 16 vCPUs (AMD EPYC), summing to 3.5 min.", "r²SCAN single point with band energies (24 atoms, 20 k-points, bands at 1 k-point): 20 s on 4 vCPUs (AMD EPYC).", "BoltzTraP2, band interpolation and Boltzmann transport (24 atoms, 12 bands, 403 irreducible k-points): 9 s on 4 vCPUs (Intel Xeon).", "Together these used 58 vCPU-minutes."]}}